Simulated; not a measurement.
{"material": "amorphous Al₃₉Hf₂₅Sr₂₁Y₁₅ oxide", "family": "amorphous high-κ oxides", "design": {"base": "Al", "second": "Hf", "second_percent": 25, "third": "Y", "third_percent": 15, "fourth": "Sr", "fourth_percent": 21, "nitrogen": 0}, "nominal_atomic_percent": {"Al": 15.48, "Hf": 9.92, "O": 60.32, "Sr": 8.33, "Y": 5.95}, "method": "One cell of this glass, which learned potentials quenched from the melt and DFT then relaxed. One cell's values scatter about the glass's. Springs kept the hot anions from pairing. So fast a quench leaves more disorder than a real glass has, and the composition may really crystallise or unmix. VASP then calculated the cells in r²SCAN+rVV10 at one k-point, without spin. A cell counts as relaxed if no force is over 0.15 eV/Å. A learned potential proposes how the ions follow a strain or a field, and directions in which it slides are pinned. That can leave one cell's modulus a fifth too high. The moduli are Voigt's averages, an upper bound. Neighbours are counted within 1.32 times the cation's usual distance to its three nearest anions, and their means are over the cations. The mean bond length averages each kind of bond's median. The formation energy is from the elements' crystals and molecules, whose runs had their own cutoff and k-meshes, with no correction. The electrons' responses are plain r²SCAN's. The spectrum is of independent electrons on a finer mesh, with the empty bands raised by HSE06's shift. Tauc's line is fitted where α is 30,000 to 200,000 per cm, and no gap is given where it ends well below the cells' lowest transitions. The index is at 633 nm, from ε∞ in a finite field, with that spectrum's dispersion.", "check_against_measurements": {"summary": "Against measurements on dense films and bulk glasses of oxides and oxynitrides, this method's mean error, and its root-mean-square error in a change, were: density 1% low and 5% (45 cases); Young's modulus 18% low and 21% (29 cases); index 1% high and 3% (34 cases); dielectric constant κ 3% low and 37% (76 cases); Tauc gap 13% low and 23% (31 cases, and 1 with no value). Over amorphous materials of all sorts, they were 1% high and 2% for 50 bond lengths, and 1% high and 13% for 53 coordination numbers. No formation energy or thermal conductivity was compared.", "properties": {"density": {"bar": "met", "least_change_taken_as_resolved": "12%"}, "Young's modulus": {"bar": "missed, with an error in a change of 21% (23% among films), against a bar of 11% and 64% for predicting no change", "least_change_taken_as_resolved": "26%"}, "refractive index": {"bar": "missed, with an error in a change of 4.1% among films, against a bar of 3.5% and 19% for predicting no change", "least_change_taken_as_resolved": "7%"}, "dielectric constant κ": {"bar": "missed, with an error in a change of 37% (45% among films), against a bar of 15% and 90% for predicting no change", "least_change_taken_as_resolved": "57%"}, "Tauc gap": {"bar": "missed, with an error in a change of 23%, against a bar of 9% and 39% for predicting no change", "least_change_taken_as_resolved": "26%"}, "mean bond length": {"bar": "missed, with an error in a change of 2.7% among films, against a bar of 2% and 22% for predicting no change", "least_change_taken_as_resolved": "4%"}, "mean coordination number": {"bar": "missed, with an error in a change of 13% (15% among films), against a bar of 10% and 69% for predicting no change", "least_change_taken_as_resolved": "17%"}}}, "atoms_in_the_cell": {"Al": 16, "Hf": 10, "O": 61, "Sr": 8, "Y": 6}, "density_g_per_cm3": 5.597, "youngs_modulus_gpa": 121.476, "mean_coordination": 5.95, "mean_bond_length_angstrom": 2.195, "formation_energy_ev_per_atom": -3.498, "static_dielectric_constant": 15.453, "refractive_index": 1.857, "tauc_gap_ev": 5.683, "bulk_modulus_gpa": 102.576, "shear_modulus_gpa": 46.627, "electronic_dielectric_constant": 3.368, "hse06_gap_between_levels_at_gamma_ev": 5.212, "failures": [], "structure_from_the_learned_potential": {"cubic_cell_side_angstrom": 10.972, "positions_angstrom": {"Al": [[1.256, 9.561, 4.288], [8.123, 4.231, 4.338], [9.286, 4.031, 10.618], [5.324, 9.388, 2.039], [3.817, 10.234, 7.535], [9.845, 7.99, 8.561], [4.264, 10.303, 4.767], [8.882, 5.256, 7.5], [5.096, 1.293, 2.367], [9.01, 0.248, 8.638], [10.766, 2.896, 8.492], [7.746, 6.277, 9.739], [0.242, 7.59, 0.499], [8.855, 5.752, 2.085], [6.141, 6.574, 0.822], [5.821, 4.176, 2.783]], "Hf": [[0.882, 3.915, 5.79], [0.267, 4.205, 2.12], [2.063, 9.399, 1.618], [9.841, 6.658, 4.986], [3.426, 2.928, 8.009], [4.975, 5.904, 8.348], [3.776, 0.516, 10.345], [9.436, 9.638, 5.695], [9.864, 1.257, 3.722], [4.366, 4.044, 5.257]], "O": [[7.329, 5.149, 2.966], [9.808, 6.795, 7.275], [1.554, 4.389, 3.69], [7.642, 0.834, 7.708], [3.19, 6.509, 9.009], [4.732, 3.969, 9.309], [10.595, 6.109, 1.182], [6.239, 3.758, 4.568], [10.857, 3.323, 10.193], [2.62, 10.087, 5.314], [10.946, 10.782, 4.833], [3.655, 1.425, 1.351], [8.992, 7.245, 3.154], [9.278, 3.988, 1.385], [3.995, 9.556, 0.92], [4.502, 9.864, 9.161], [0.674, 5.857, 5.654], [4.519, 0.923, 3.989], [0.306, 2.264, 4.935], [7.816, 6.045, 0.564], [1.398, 3.341, 7.805], [5.181, 2.76, 6.878], [8.425, 10.81, 4.472], [4.049, 3.583, 3.161], [8.129, 2.856, 10.097], [10.487, 1.195, 8.502], [6.061, 2.697, 1.811], [8.542, 2.542, 4.36], [2.863, 2.332, 9.966], [8.291, 7.892, 9.343], [4.911, 9.103, 3.711], [8.34, 5.334, 5.716], [5.604, 1.435, 10.199], [5.297, 7.307, 7.03], [0.016, 8.411, 5.106], [2.056, 8.173, 3.314], [2.074, 4.562, 1.065], [2.034, 7.464, 0.686], [6.341, 8.04, 1.706], [2.39, 9.2, 7.704], [5.91, 6.721, 10.032], [8.662, 10.888, 10.3], [0.417, 2.236, 2.287], [0.002, 9.143, 1.253], [7.156, 5.168, 8.267], [5.1, 10.283, 6.33], [9.981, 3.844, 7.239], [9.312, 5.357, 9.445], [9.193, 0.716, 1.926], [3.3, 0.881, 7.995], [9.855, 4.915, 3.652], [5.008, 5.412, 1.563], [4.134, 5.927, 4.498], [2.743, 2.838, 5.641], [1.987, 10.439, 10.681], [8.269, 8.128, 5.584], [9.645, 9.697, 7.764], [0.23, 7.753, 9.689], [1.692, 10.803, 2.94], [6.187, 10.935, 1.893], [3.658, 4.882, 7.008]], "Sr": [[6.619, 9.111, 8.106], [2.67, 7.256, 6.165], [8.586, 9.28, 1.862], [1.184, 5.359, 9.734], [6.33, 7.19, 4.581], [1.148, 0.41, 6.91], [0.015, 0.832, 0.203], [6.696, 1.293, 5.454]], "Y": [[2.31, 2.004, 3.503], [2.775, 8.47, 9.698], [3.982, 3.505, 0.483], [7.545, 1.339, 0.601], [2.902, 6.011, 2.676], [6.594, 2.706, 8.633]]}}, "structure_relaxed_by_dft": {"cubic_cell_side_angstrom": 10.951, "positions_angstrom": {"Al": [[1.25, 9.543, 4.276], [8.106, 4.232, 4.332], [9.254, 4.043, 10.611], [5.321, 9.362, 2.03], [3.819, 10.216, 7.519], [9.834, 7.976, 8.546], [4.258, 10.291, 4.754], [8.864, 5.25, 7.481], [5.086, 1.289, 2.355], [9.007, 0.238, 8.628], [10.739, 2.903, 8.478], [7.727, 6.267, 9.709], [0.241, 7.564, 0.497], [8.845, 5.734, 2.08], [6.137, 6.552, 0.822], [5.806, 4.176, 2.783]], "Hf": [[0.86, 3.909, 5.772], [0.267, 4.187, 2.123], [2.066, 9.37, 1.611], [9.826, 6.656, 4.981], [3.409, 2.929, 7.986], [4.966, 5.89, 8.327], [3.751, 0.528, 10.305], [9.417, 9.625, 5.693], [9.84, 1.255, 3.72], [4.352, 4.016, 5.243]], "O": [[7.318, 5.149, 2.957], [9.783, 6.789, 7.255], [1.551, 4.36, 3.7], [7.635, 0.813, 7.695], [3.181, 6.491, 8.99], [4.724, 3.964, 9.279], [10.58, 6.074, 1.172], [6.231, 3.769, 4.56], [10.821, 3.321, 10.183], [2.614, 10.094, 5.297], [10.923, 10.759, 4.817], [3.644, 1.415, 1.342], [8.997, 7.233, 3.133], [9.255, 3.965, 1.401], [3.99, 9.508, 0.914], [4.497, 9.847, 9.144], [0.679, 5.857, 5.652], [4.513, 0.93, 3.981], [0.301, 2.246, 4.924], [7.809, 6.01, 0.55], [1.386, 3.361, 7.796], [5.171, 2.75, 6.852], [8.41, 10.805, 4.477], [4.04, 3.568, 3.159], [8.094, 2.872, 10.085], [10.473, 1.197, 8.491], [6.047, 2.696, 1.812], [8.516, 2.546, 4.345], [2.834, 2.344, 9.943], [8.281, 7.883, 9.333], [4.901, 9.088, 3.701], [8.319, 5.335, 5.707], [5.577, 1.449, 10.184], [5.278, 7.303, 7.006], [0.019, 8.402, 5.107], [2.051, 8.149, 3.323], [2.07, 4.535, 1.076], [2.03, 7.434, 0.689], [6.345, 8.016, 1.708], [2.385, 9.193, 7.686], [5.892, 6.709, 10.017], [8.647, 10.868, 10.289], [0.404, 2.217, 2.295], [0.004, 9.117, 1.244], [7.131, 5.175, 8.242], [5.097, 10.277, 6.313], [9.949, 3.827, 7.203], [9.292, 5.344, 9.409], [9.175, 0.712, 1.92], [3.299, 0.88, 7.996], [9.844, 4.902, 3.665], [4.999, 5.397, 1.559], [4.136, 5.911, 4.481], [2.727, 2.815, 5.655], [1.983, 10.419, 10.663], [8.254, 8.114, 5.571], [9.642, 9.676, 7.762], [0.248, 7.73, 9.665], [1.686, 10.777, 2.927], [6.173, 10.911, 1.879], [3.655, 4.873, 6.983]], "Sr": [[6.614, 9.101, 8.083], [2.675, 7.247, 6.147], [8.577, 9.266, 1.833], [1.204, 5.339, 9.74], [6.315, 7.181, 4.571], [1.149, 0.41, 6.894], [0.025, 0.842, 0.211], [6.683, 1.294, 5.438]], "Y": [[2.302, 1.987, 3.503], [2.765, 8.451, 9.675], [3.983, 3.494, 0.478], [7.535, 1.351, 0.611], [2.896, 5.995, 2.677], [6.572, 2.685, 8.614]]}}, "run_times": ["melt and quench on the learned potential PET-MAD-S 1.6 (with VASP's single points, to correct its pressure), 6 runs (96 to 103 atoms): 3,875 to 7,868 s each on 4 vCPUs (AMD EPYC, Intel Xeon).", "r²SCAN+rVV10 relaxation in VASP, 6 runs (96 to 103 atoms): 320 to 438 s each on 16 vCPUs (AMD EPYC).", "r²SCAN response to a field in VASP, 4 runs (96 to 103 atoms): 824 to 2,202 s each on 16 vCPUs (AMD EPYC, Intel Xeon).", "r²SCAN+rVV10 force constants in VASP, 4 runs (96 to 103 atoms): 535 to 939 s each on 16 vCPUs (AMD EPYC).", "r²SCAN+rVV10 elastic constants in VASP, 5 runs (96 to 103 atoms): 972 to 1,246 s each on 16 vCPUs (AMD EPYC, Intel Xeon).", "HSE06 levels in VASP, 4 runs (96 to 103 atoms): 161 to 272 s each on 16 vCPUs (AMD EPYC).", "r²SCAN optical spectrum in VASP, 4 runs (96 to 103 atoms): 512 to 910 s each on 16 vCPUs (AMD EPYC).", "r²SCAN+rVV10 elastic constants in VASP, with no result: 1,290 s on 16 vCPUs (AMD EPYC)."]}